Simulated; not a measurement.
{"formula": "TiCo4Zn", "space_group": "F-43m", "property": "orbital make-up of the electronic states", "method": {"name": "r²SCAN, with Löwdin's projections of the states", "program": "our DFT code", "known_error": "In our tests on 61 crystals, our DFT code and VASP agreed within 0.05 eV on a centre and 1 point on a share nine times in ten, but another choice of orbitals often changes a share by 10 to 60% of itself, and typically moves a centre by 0.1 eV, or by 0.3 for an early metal's d and 0.7 for a metal's p."}, "notes": ["Our DFT code projects the states on free atoms' orbitals, made orthogonal by Löwdin's method, and our own script averages over energy, so counts and shares are approximate.", "A shell's centre is the mean energy of the middle 80% of its filled states, over all its element's atoms, and its marks are the means around their 10% and 90% points. Its count includes its share of the bonds, so a formally empty shell has one too.", "In our tests against measurement (in arXiv:1505.05245 and arXiv:2007.11150), r²SCAN put the d states of Zn and Cd 1.6 to 3.2 eV too high.", "Energies are from the Fermi level, and states are counted down to −12 eV, or −17 for Ti 3d and Zn 3d. A shell may have gaps between its marks, so its centre is a mean and needn't be a level. Weight in a distant band can pull a mark far out, and the centre too.", "Densities of states are of both spins, and are converged to about 5%, except beside narrow peaks and in dips. Those at the Fermi level are averaged over about 0.1 eV, so beside a steep edge they take in its tail.", "The rest of the states lies in shells that aren't named, such as most elements' outer s, or in no orbital, as between the atoms. Most metals' empty p shells aren't projected on, so their neighbours' counts and shares take in part of that weight.", "The remaining notes are on the crystal's structure and ground state.", "r²SCAN puts the magnetic metals Cr, Fe and Co too low in energy beside many of their compounds, so one that has been made can seem unstable, most of all where that element is among its competing phases.", "r²SCAN can give a metal moments that are too large, or that the real one lacks, and can choose the wrong order."], "structure": {"cell": {"a": 6.644}, "sites": [["Ti", "4a", 0, 0, 0], ["Co", "16e", 0.6252, 0.6252, 0.6252], ["Zn", "4c", 0.25, 0.25, 0.25]], "relaxed_in": "r²SCAN", "starting_structure": "a calculated one from the Alexandria database"}, "values": {"filled_shells": {"Ti 3d": {"electrons_per_atom": 3.0, "centre_eV": -2.26, "lower_mark_eV": -4.9, "upper_mark_eV": -0.5}, "Co 3d": {"electrons_per_atom": 7.8, "centre_eV": -2.9, "lower_mark_eV": -4.8, "upper_mark_eV": -1.0}, "Zn 3d": {"electrons_per_atom": 10.0, "centre_eV": -7.45, "lower_mark_eV": -7.6, "upper_mark_eV": -7.1}}, "states_at_the_fermi_level_per_eV_per_atom": 1.07, "mean_states_per_eV_per_atom_in_ranges_from_the_fermi_level": {"−1.5 to 0 eV": 0.75, "−0.3 to 0 eV": 0.92, "0 to 0.3 eV": 0.97, "0 to 1.5 eV": 1.09}, "shares_at_the_fermi_level_percent": {"Co 3d": 76, "Ti 3d": 12, "the rest": 11}, "states_at_the_fermi_level_per_eV_per_atom_of_its_element": {"Ti 3d": 0.77, "Co 3d": 1.22, "Zn 3d": 0.014}}, "ground_state": {"method": "r²SCAN", "program": "our DFT code", "energy_above_hull_meV_per_atom": 66, "magnetic_order": "ferrimagnetic"}, "notes_on_the_results": {"notes": ["Within 1.5 eV of the Fermi level the density of states, per eV and atom and averaged over about 0.1 eV, is highest (2.32) at the upper end of that range. Within 1.5 eV of the Fermi level it is lowest (0.45) at −0.65 eV."]}, "run_times": {"this_property": ["Our DFT code, r²SCAN single point with density of states (6 atoms, 9×9×9 k-mesh, 17×17×17 k-mesh for the density of states, spin-polarised): 52 s on 4 vCPUs (Intel Xeon)."]}}